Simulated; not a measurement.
{"formula": "Na3OCl", "space_group": "Pm-3m", "property": "point defect", "of": {"defect": "interstitial Na"}, "method": {"name": "HSE06 supercell at one k-point, with the atoms held where r²SCAN left them after a search in PBEsol, and corrected for its size", "program": "VASP 6.6.1, with our DFT code for the band gap and the permittivities, and pydefect 0.10.1 for the correction"}, "notes": ["Charges from +1 to −1 were calculated, in a supercell of 50 atoms whose images lie 10.0 Å apart. There, at one mean-value k-point, away from Γ, VASP relaxed eight defect structures with PBEsol, and then, with r²SCAN, the best at each charge that the defect held. A relaxation stops, often at its first step in the second functional, once it is predicted to gain under 4 meV more in the first or 8 meV in the second, and that gain is counted. One that runs out of steps may have up to 50 meV left. The size correction (after Kumagai and Oba) uses a static permittivity of 14.5.", "Only its likeliest places were calculated, so a lower one may have been missed. Only the nearest neighbours are listed, so longer bonds may be left out.", "The remaining notes are on the crystal's structure and ground state.", "The gap in r²SCAN is typically 20 to 30% too narrow, by our tests."], "caution": "Some of these results are doubtful; see the notes after them.", "structure": {"cell": {"a": 4.466}, "sites": [["Na", "3c", 0, 0.5, 0.5], ["O", "1b", 0.5, 0.5, 0.5], ["Cl", "1a", 0, 0, 0]], "relaxed_in": "r²SCAN", "starting_structure": "a measured one from the Crystallography Open Database"}, "values": {"host_band_gap_eV": 3.58, "stable_charges": [1, 0], "transition_levels": [{"charges": "+1/0", "above_valence_band_eV": 3.56, "below_conduction_band_eV": 0.03, "kind": "shallow donor"}]}, "ground_state": {"method": "r²SCAN", "program": "our DFT code", "energy_above_hull_meV_per_atom": 7, "magnetic_order": "none"}, "notes_on_the_results": {"notes": ["VASP then ran HSE06 on two of the defect's structures and on the perfect cell, with the atoms held. Those are the states that were stable in r²SCAN or might become so, and the hybrid hasn't tested any other charge. The valence-band top is the perfect cell's highest level, moved by r²SCAN's step from its k-point to the true top, and the gap of 3.6 eV is HSE06's by our DFT code.", "As the Fermi level rises through the gap, the defect's charge goes from +1 to 0. (+1/0) is shallow: no deeper state of its electron was found, and a hydrogen-like model with a calculated band mass of 0.39 free-electron masses binds it by roughly 0.025 eV. No negative state was found to be stable in the gap.", "Counting from the valence-band top, the study from r²SCAN's energies, in the same gap, has (+1/0) shallow, about 0.025 eV from the conduction-band bottom by a hydrogen-like model.", "At a charge of +1, it has 2 O at 2.34 to 2.38 Å, 3 Na at 2.41 to 2.85 Å and 2 Cl at 2.65 Å, and one Na atom has moved 1.1 Å away from it.", "In HSE06 some of the charge is in a band at a charge of 0, so that state is left out.", "These further numbers aren't settled. A state at a charge of 0 isn't counted, since some of the charge is in a band. If it is counted, then by HSE06's own states, at +1 and 0, (+1/0) lies 0.24 eV inside the conduction band. The energy of so spread an electron depends on the cell. At its one k-point, the perfect crystal's lowest empty level lies 0.66 eV above the conduction-band bottom, and the electron gains up to 0.15 eV by exchange with itself.", "A shallow level's depth isn't the hybrid's own, since the model takes its mass and permittivity from the study in r²SCAN. HSE06 often makes so wide a gap too narrow, by a few tenths of an eV or, in the widest, by over 2 eV, so levels may lie further from one edge or both than is given, and one just inside the true gap may be missed.", "Another form of this crystal is 3 meV per atom lower, so this one may be unstable to a distortion that this supercell can't hold."], "on_the_method": {"known_error": "This sort of defect wasn't checked systematically, but donors' levels deeper than 0.1 eV were 0.3 eV from measured ones on average, and anion vacancies' 0.5 eV."}}, "run_times": {"this_property": ["Our DFT code, r²SCAN single point, 2 runs (5 atoms): 3 s (500 k-points) and 4 s (5×5×5 k-mesh) on 4 vCPUs (Intel Xeon).", "Our DFT code, HSE06 single point with band energies (5 atoms, 5×5×5 k-mesh, bands at 2 k-points): 6 s on 16 vCPUs (AMD EPYC).", "Our DFT code, r²SCAN single point with band energies (5 atoms, 256 k-points, bands at 4 k-points): 5 s on 4 vCPUs (Intel Xeon).", "Our DFT code, r²SCAN DFPT Γ-point phonons, permittivity and Born charges with their ground state (5 atoms, 256 k-points, further k-points of its own for the field's response): 31 s on 4 vCPUs (AMD EPYC).", "pydefect, finite-size charge corrections, 8 runs: 2 to 3 s each on 4 vCPUs, summing to 18 s.", "Its runs, timed or not, include those on the perfect crystal, and the semilocal search for the defect's structures."]}}